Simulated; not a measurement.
{"formula": "La2NBr2F", "space_group": "Ibam", "property": "point defect", "of": {"defect": "Zr on La's site"}, "method": {"name": "r²SCAN supercell at one k-point, searched from several starting structures in PBEsol, relaxed in VASP, given its energies by single points in our DFT code, corrected for its size, and set against HSE06's band edges", "program": "VASP 6.6.1 for the supercells' structures, with our DFT code for their energies, our DFT code for the band edges and the permittivity, and pydefect 0.10.1 for the correction", "known_error": "Twenty donors' levels were 0.15 eV from measured ones on average, but the seven deeper than 0.1 eV were 0.4 off and the worst 1.4; formation energies were 0.5 eV off for Schottky and Frenkel pairs, nearly all in halides, and a like calculation of neutral oxygen vacancies was 0.8 eV off. All those tests but the oxygen vacancies' had VASP's energies for the supercells, and not our DFT code's. The cells weren't relaxed again in our DFT code, which would usually change the energies only slightly. A capture's relaxation and emission peak are more sensitive to that."}, "notes": ["Charges from +1 to −1 were calculated, in a supercell of 60 atoms whose images lie 12.0 Å apart. There, at one mean-value k-point, away from Γ, VASP relaxed twelve defect structures with PBEsol, and then, with r²SCAN, the best at each charge that the defect held. A relaxation stops, often at its first step in the second functional, once it is predicted to gain under 4 meV more in the first or 8 meV in the second, and that gain is counted. One that runs out of steps may have up to 50 meV left. The size correction (after Kumagai and Oba) uses a static permittivity of 12.2 to 18.1 by axis.", "The remaining notes are on the crystal's structure and ground state.", "The gap of a halide in r²SCAN is typically 25 to 35% too narrow, by our tests."], "caution": "Some of these results are doubtful; see the notes after them.", "structure": {"cell": {"a": 6.016, "b": 14.862, "c": 5.983}, "sites": [["La", "8j", 0.2154, 0.0838, 0], ["N", "4a", 0, 0, 0.25], ["Br", "8j", 0.2323, 0.3193, 0], ["F", "4b", 0.5, 0, 0.25]], "relaxed_in": "r²SCAN", "starting_structure": "a calculated one, made by putting other elements into a structure from the Materials Project or the Crystallography Open Database and relaxing it with the learned potential PET-OMat"}, "values": {"host_band_gap_eV": 3.76, "stable_charges": [1, 0], "further_charges_may_be_stable": true, "transition_levels": [{"charges": "+1/0", "above_valence_band_eV": 3.04, "below_conduction_band_eV": 0.73, "kind": "electron localised at the defect"}], "formation_energy_with_fermi_level_at_valence_band_top_eV": {"+1": -0.97, "0": 2.06, "-1": 6.43}, "formation_energy_with_fermi_level_in_mid_gap_eV": 0.91, "growth_for_these_energies": {"favours_the_defect": "most", "chemical_potentials_from_elements_at_0_K_eV": {"Zr": -0.23, "La": -0.65}, "in_equilibrium_with": ["solid ZrN from our own calculations", "solid LaBr₂F from Alexandria"]}, "unpaired_electrons": {"+1": 0, "0": 1}, "capture_of_a_carrier": {"charge_before": 0, "captures": "hole", "zero_phonon_line_eV": 3.03, "relaxation_energy_eV": 0.83, "mean_phonon_energy_meV": 49, "huang_rhys_factor": null, "classical_barrier_to_nonradiative_capture_eV": 1.46, "emission_peak_if_radiative_eV": 2.2, "emission_width_at_300_K_eV": 0.55}}, "ground_state": {"method": "r²SCAN", "program": "our DFT code", "energy_above_hull_meV_per_atom": 0, "magnetic_order": "none"}, "notes_on_the_results": {"notes": ["Aligned by the mean electrostatic potential, HSE06's valence-band top lies 0.42 eV below r²SCAN's, and its conduction-band bottom 0.27 eV above r²SCAN's, whose gap is 3.07 eV with the supercell's settings. Unless it is said below, a deep level stays put while those edges move, so its depth changes by that edge's shift.", "The formation energies and levels are from single points in our DFT code with r²SCAN, at the same k-point, on the structures that VASP relaxed: the perfect cell's and the defect's at charges of +1, 0 and −1, and also as the trapped electron distorts it. The elements' energies are our DFT code's too, as the chemical potentials are. The structures, the spins, the orbitals that decide which states count and the relaxation that follows a capture are VASP's. So are r²SCAN's own gap and band edges above, and the energy by which the perfect crystal traps a carrier, which therefore compares only roughly with the energies here.", "At the level (+1/0) the electron is localised on a single Zr (one with 4 Br, 2 F and 2 N neighbours). Its energy is taken from the orbital that it fills, in the distorted cell with that orbital empty, since r²SCAN would spread it out, and moves with the conduction-band bottom from r²SCAN to HSE06. It isn't known whether the defect can turn negative, since no starting structure put a second electron into the first one's distortion.", "At a charge of +1, it has 2 N at 1.96 Å, 2 F at 2.38 Å and 3 Br at 2.92 to 3.48 Å, where La had 2 N at 2.34 Å, 2 F at 2.59 Å and 3 Br at 3.24 to 3.34 Å, and lies 0.5 Å off the site. At a charge of 0 the defect has the localised electron. 78% of its orbital is on one Zr. The Zr's 2 bonds to N, of 1.96 Å, lengthen by 0.07 Å, its 2 bonds to F, of 2.38 Å, shorten by 0.04 Å, and its 4 bonds to Br, of 2.92 to 3.61 Å, change by between −0.04 and +0.67 Å. The Zr moves 0.23 Å relative to those neighbours.", "At a charge of 0 the defect can capture a hole from the valence-band top, which frees 3.03 eV. The atoms then move, by 6.1 amu^½ Å in mass-weighted distance, and give 0.83 eV to phonons, so the emission peaks at 2.20 eV. Of that relaxation, 0.28 eV is the correction for the cell's size, mostly for the ions' polarisation beyond it. The motion and its forces are only those within the cell. By the forces that set off that motion, the phonons' mean energy is 49 meV, and so the Huang–Rhys factor is 17. That makes the band 0.48 eV wide at half its height in the cold, and 0.55 eV at 300 K. The two states' parabolas cross 1.5 eV up, which is the classical barrier to capture without light. Any error in HSE06's gap passes into these energies. Stiff modes rule the phonons' mean energy, and far softer ones the atoms' motion, so that Huang–Rhys factor can't be trusted. This isn't the light of a transition within Zr's own d or f shells, which wasn't calculated. The hole is taken from its band's edge, though by this method it first traps itself in this crystal, by 0.53 eV, which would lower the zero-phonon line by as much. In our tests in GaN, this method's emission peaks were 0.15 to 0.9 eV too low.", "Where Zr has a partly filled d or f shell, its levels are less sure, since r²SCAN misplaces such a shell. Much of the conduction-band bottom lies on La, whose 4f levels r²SCAN misplaces, so the defect's levels are less sure than usual.", "Br₂, F₂ and N₂ are taken as no richer than at 1000 K and 1 bar, and all else is at 0 K. With the Fermi level less than 0.97 eV above the valence-band top its energy is below zero, so it would form until it had pushed the Fermi level back.", "Only the nearest neighbours are listed, so longer bonds may be left out. HSE06 often makes so wide a gap too narrow, by a few tenths of an eV or, in the widest, by over 2 eV, so levels may lie further from one edge or both than is given, and one just inside the true gap may be missed. The edges' error also passes into the formation energies of charged states, and of those with a shallow or localised carrier."]}, "run_times": {"this_property": ["Our DFT code, r²SCAN single point (12 atoms, 32 k-points): 9 s on 4 vCPUs (Intel Xeon).", "Our DFT code, HSE06 single point with band energies (12 atoms, 32 k-points, bands at 1 k-point): 82 s on 16 vCPUs (Intel Xeon).", "Our DFT code, r²SCAN single point with band energies (12 atoms, 64 k-points, bands at 4 k-points): 17 s on 4 vCPUs (Intel Xeon).", "Our DFT code, r²SCAN DFPT Γ-point phonons, permittivity and Born charges with their ground state (12 atoms, 32 k-points, further k-points of its own for the field's response): 37 s on 16 vCPUs (Intel Xeon).", "pydefect, finite-size charge corrections, 19 runs: 1 to 3 s each on 4 vCPUs (AMD EPYC), summing to 37 s.", "Our DFT code, r²SCAN single point, 5 runs (60 atoms, 1 k-point): from 26 s (charged cell) to 61 s (spin-polarised) on 4 vCPUs (Intel Xeon), summing to 3.9 min.", "Our DFT code, r²SCAN single point with band energies (12 atoms, 64 k-points, bands at 15 k-points): 17 s on 4 vCPUs (Intel Xeon).", "Its runs, timed or not, include those on the perfect crystal, and any on an element, but not those behind its hull of competing phases."]}}